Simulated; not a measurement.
{"formula": "MnPd9Pt2", "space_group": "P4/mmm", "property": "magnetic moments under pressure", "method": {"name": "r²SCAN, from cells of slightly less and more volume with the shape and atoms relaxed, at 0 K", "program": "dft", "known_error": "In our tests of r²SCAN on three strongly magnetic metals, the net moment's fall with pressure was within 12% of the measured one in two of them, but three times too small in YFe₂, and in 29 crystals whose d ln m/d ln V was 1 or more, another meta-GGA found no magnetic order in half, and typically differed by a factor of two in the rest."}, "notes": ["The values leave out spin–orbit coupling.", "The remaining notes are on the crystal's structure and ground state.", "r²SCAN can give a metal moments that are too large, or that the real one lacks, and can choose the wrong order."], "values": {"log_moment_slope_with_log_volume": 1.24, "hydrostatic_bulk_modulus_GPa": 188}, "structure": {"cell": {"a": 3.89, "c": 11.867}, "sites": [["Mn", "1a", 0, 0, 0], ["Pd", "1c", 0.5, 0.5, 0], ["Pd", "2e", 0, 0.5, 0.5], ["Pd", "2h", 0.5, 0.5, 0.3302], ["Pd", "4i", 0, 0.5, 0.1642], ["Pt", "2g", 0, 0, 0.3358]], "relaxed_in": "r²SCAN", "starting_structure": "a calculated one from the Alexandria database"}, "ground_state": {"method": "r²SCAN", "program": "dft", "energy_above_hull_meV_per_atom": 19, "magnetic_order": "ferromagnetic"}, "notes_on_the_results": {"notes": ["With 2% less and more volume (steps of 0.02 in ln V), and the shape and atoms relaxed, in the same magnetic order, the pressure changes by +3.96 and −3.56 GPa, which is a bulk modulus of 188 GPa. Each 1% of volume changes a by 0.32% and c by 0.37%.", "The integral of the spin density's size, which is 0.68 μB per atom, changes by −2.80% when squeezed and by +2.16% when stretched, so d ln m/d ln V is 1.24. The net moment changes by −0.203 and +0.155 μB per formula unit."]}, "run_times": {"this_property": ["r²SCAN relaxation in a fixed cell, 7 runs (12 atoms, 486 k-points, spin-polarised): from 18 s (1 step) to 77 s (2 steps) on 16 vCPUs, summing to 4.8 min."]}}